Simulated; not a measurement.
{"subject": "A step of wet etching: the Ge–N bond of GeF₃–NHGe(OH)₃, attacked in water by HF, with 3 further water molecules", "context": "The cluster is a free molecule that stands for one site of the oxidised surface of a nitride of Ge, with no lattice to hold it. The etchant is met in dilute HF. Clusters and etchants are crossed systematically, so this needn't be a workable etch, and one step's rate isn't a film's etch rate.", "cluster_smiles": "[OH][Ge]([OH])([OH])[NH:2][Ge:1]([F])([F])[F]", "etchant_smiles": "[FH:3]", "numbered_atoms": "1 is the centre, 2 leaves it, and 3 or an atom like it attacks. Protons on N, O, S and halogens are free to move, so the names are of the starting forms.", "total_charge": 0, "method": {"search": "A learned potential (OrbMol-v2), with a correction for the solvent that we fitted to DFT, searched at random for the complexes, intermediates and saddles, with protons passing directly or by way of the other molecules. It kept only paths on which the named etchant breaks the named bond, though a water may bind the centre too, and which leave the cluster's other bonds whole. So an attack by another of the molecules, on another bond or on a capping group may be faster. Most of that search ran on a quicker network that we taught to copy the potential, which then refined the lowest. All structures are closed shells, so no path by way of radicals, or of the solid's own electrons and holes, was searched.", "structures_and_vibrations": "B3LYP-D4 in PySCF, in a C-PCM continuum of water with SMD's radii (but at least 2 Å for metals), then converged the lowest candidates, followed each saddle downhill to both its ends by relaxations in short steps, and gave the vibrations, by differences of its forces. Its basis is def2-SVP on H to F, and def2-TZVP on heavier atoms without the main groups' f functions, with diffuse functions on N, chalcogens and halogens. Every structure, vibration and energy here is from DFT or beyond. ", "energies": "Final energies are single points by PySCF, in the def2-TZVPD basis with density fitting, in SMD's continuum of water at 25 °C, with SMD18's radii for Br and I and at least 2 Å for each metal. Elements past Kr have def2's scalar-relativistic core potentials, and there is no other relativity, no spin–orbit coupling and no counterpoise correction. The second continuum is C-PCM, with 1.2 times the van der Waals radii (1.32 Å for H, and at least 2.4 Å for metals) and no surface tensions. The values in a vacuum are on the same structures. There most ions with two or more negative charges don't bind their last electrons, which only the basis holds in. CCSD(T) is a composite estimate of its basis limit in a vacuum, with ωB97M-V's solvation energy added: Hartree–Fock in quadruple zeta, MP2's correlation extrapolated from triple and quadruple zeta (both by PySCF), and Psi4's DLPNO-CCSD(T) less its local MP2 in triple zeta, with its normal cut-offs, but for a tight one on pairs and looser ones on triples. The bases are jun-cc-pV(n+d)Z for H, B to F and Al to Cl, cc-pwCVnZ for the d block, and aug-cc-pwCVnZ less its highest diffuse shell for the heavier p block, with core potentials from Cu on. The d block's outer cores and the heavier p block's d shells are correlated, and other cores are frozen. On 14 small reactions of ours, the local approximation was 0.014 eV (0.6% of their mean size) from canonical CCSD(T) on average, and at most 0.04 eV (3%), and bound every complex a little too weakly.", "charges_and_bond_orders": "Charges, Wiberg's bond orders (both in intrinsic atomic orbitals) and frontier levels are ωB97M-V's in SMD. Atoms are numbered by their lines in that point's own structure, and angles are in degrees.", "free_energies": "A free energy adds to each method's energy the zero-point and thermal terms of a rigid rotor and harmonic oscillator, with Grimme's free-rotor entropy for soft modes, at 1 mol/L. Each state is the lowest arrangement that was found for it, with no symmetry number or entropy of conformers, so values are for one bond. Changes of conformer and of hydrogen bonds, the moves of protons away from an intermediate's centre or within the reactants' and products' complexes, and a metal's uptake of water are all taken to be fast.", "barriers_and_rates": "The barrier is the largest rise in free energy along the path, from the separate reactants, their complex, or any intermediate that is reached before that rise's top. B3LYP-D4, with estimated thermal terms, judges which minima off the path are so reached. But where such a minimum seemed deep enough to raise the barrier, and its way in lay within about 30 kJ/mol of that top, ωB97M-V at 25 °C settles it for all methods. Every method's barrier is along the path that is lowest by ωB97M-V, which needn't be its own lowest. Rates are Eyring's, with no tunnelling or recrossing. The continuum is that of pure water at 25 °C at every temperature, which is a rough stand-in for a hot or concentrated bath, and its own entropy is counted in the energy. Bringing molecules together costs a gas's entropy here, so a barrier from the separate reactants probably grows too fast with temperature, by roughly 15 kJ/mol in 100 K, and these rates give no reliable activation energy."}, "known_errors": "These calculations missed their check against measurements, in every method. On 31 measured rates of molecules in water, ωB97M-V's barriers are 13 kJ/mol (17%) off on average, which is over a hundredfold in rate. It orders 49 of 53 clearly different pairs of molecules' rates rightly, but its differences are about as far off as the measured ones are large. Against 19 etch rates of Si, Ge and their compounds, each taken as one site's barrier, it's 27 kJ/mol (30%) off, and orders only 16 of 21 clear pairs rightly, so it doesn't predict selectivities. Its 22 activation energies are 30 kJ/mol (51%) too low on average. No molecule tested an oxidation, fluoride's attack on Si, or any bond of Si or Ge but Si–O, and nothing tested HfO₂, ZrO₂, a low-k film or any III–V compound but AlN. In our own tests, three new searches in place of the one, with an earlier and less thorough way of following them up, moved 102 barriers by 4 kJ/mol (6%) on average, 13 of them by over 10, and by at most 26. Converging and vibrating the structures again in a triple-zeta basis on every atom moved 21 smaller cases' barriers by 1.2 kJ/mol (1.4%) on average, and by at most 4. The forces leave out the grid's response. Adding it, on a finer grid, moved 34 structures' free energies by 0.3 kJ/mol on average (0.4% of a typical barrier), and by at most 3.", "separate_reactants": {"about": "The zero of every level is the cluster alone at 1 mol/L, and the etchant together with its waters at 1 mol/L, each in the continuum.", "cluster": {"centre": "Ge6", "centre's_charge": 1.94, "centre's_neighbours": [{"atoms": "Ge6–N5", "group": "NH(Ge), which leaves", "length_ang": 1.775, "bond_order": 0.92, "charge": -1.1, "hydrogen_bonds_accepted": 0}, {"atoms": "Ge6–F7", "group": "F", "length_ang": 1.742, "bond_order": 0.66, "charge": -0.55, "hydrogen_bonds_accepted": 0, "angle_from_the_leaving_atom": 116}, {"atoms": "Ge6–F8", "group": "F", "length_ang": 1.739, "bond_order": 0.67, "charge": -0.55, "hydrogen_bonds_accepted": 0, "angle_from_the_leaving_atom": 112}, {"atoms": "Ge6–F9", "group": "F", "length_ang": 1.742, "bond_order": 0.66, "charge": -0.55, "hydrogen_bonds_accepted": 0, "angle_from_the_leaving_atom": 116}], "highest_filled_eV": -10.963, "lowest_empty_eV": 0.204, "imaginary_modes_counted_as_real_per_cm": ["19i"]}, "etchant_with_its_waters": {"molecules": "HF + 3 H₂O", "highest_filled_eV": -11.694}}, "mechanism": "associative: the centre takes a new group, and the bond breaks afterwards", "lowest_path_found": [{"point": "the reactants' complex", "molecules": "Ge₂H₄NO₃F₃ + HF + 3 H₂O", "free_energy_at_25_C_kJ_per_mol": {"ωB97M-V": 21.8, "PBE0-D3(BJ)": 16.6, "r²SCAN-D4": 15.0, "LC-ωPBE-D3(BJ)": 23.5, "ωB97M-V in C-PCM": 24.6}, "energy_without_thermal_terms_by_ωB97M-V_kJ_per_mol": -39.8, "centre": "Ge6", "centre's_charge": 1.93, "centre's_neighbours": [{"atoms": "Ge6–N5", "group": "NH(Ge), which leaves", "length_ang": 1.771, "bond_order": 0.94, "charge": -1.1, "hydrogen_bonds_accepted": 0}, {"atoms": "Ge6–F7", "group": "F", "length_ang": 1.753, "bond_order": 0.63, "charge": -0.54, "hydrogen_bonds_accepted": 1, "angle_from_the_leaving_atom": 116}, {"atoms": "Ge6–F8", "group": "F", "length_ang": 1.739, "bond_order": 0.67, "charge": -0.55, "hydrogen_bonds_accepted": 0, "angle_from_the_leaving_atom": 115}, {"atoms": "Ge6–F9", "group": "F", "length_ang": 1.737, "bond_order": 0.68, "charge": -0.54, "hydrogen_bonds_accepted": 0, "angle_from_the_leaving_atom": 113}]}, {"point": "saddle 1", "what": "Between the two ends of its descents, Ge6–O12 forms and H18 moves from F10 to O13.", "unstable_mode_per_cm": "70i", "that_mode_mostly_changes": ["Ge6–O12"], "free_energy_at_25_C_kJ_per_mol": {"ωB97M-V": 27.1, "PBE0-D3(BJ)": 24.2, "r²SCAN-D4": 18.6, "LC-ωPBE-D3(BJ)": 29.3, "ωB97M-V in C-PCM": 28.0}, "energy_without_thermal_terms_by_ωB97M-V_kJ_per_mol": -32.8, "centre": "Ge6", "centre's_charge": 1.92, "centre's_neighbours": [{"atoms": "Ge6–N5", "group": "NH(Ge), which leaves", "length_ang": 1.776, "bond_order": 0.92, "charge": -1.1, "hydrogen_bonds_accepted": 0}, {"atoms": "Ge6–F7", "group": "F", "length_ang": 1.747, "bond_order": 0.65, "charge": -0.56, "hydrogen_bonds_accepted": 0, "angle_from_the_leaving_atom": 112}, {"atoms": "Ge6–F8", "group": "F", "length_ang": 1.736, "bond_order": 0.67, "charge": -0.55, "hydrogen_bonds_accepted": 0, "angle_from_the_leaving_atom": 114}, {"atoms": "Ge6–F9", "group": "F", "length_ang": 1.744, "bond_order": 0.66, "charge": -0.55, "hydrogen_bonds_accepted": 0, "angle_from_the_leaving_atom": 119}, {"atoms": "Ge6–O12", "group": "OH₂", "length_ang": 3.21, "bond_order": 0.04, "charge": -0.77, "hydrogen_bonds_accepted": 1, "angle_from_the_leaving_atom": 80}], "other_changing_bonds": [{"atoms": "F10–H18", "length_ang": 1.111, "bond_order": 0.44}, {"atoms": "O13–H18", "length_ang": 1.244, "bond_order": 0.39}]}, {"point": "intermediate 1", "what": "an adduct", "molecules": "Ge₂H₆NO₄F₃ + HF + 2 H₂O", "free_energy_at_25_C_kJ_per_mol": {"ωB97M-V": -2.8, "PBE0-D3(BJ)": -1.4, "r²SCAN-D4": -9.0, "LC-ωPBE-D3(BJ)": 0.8, "ωB97M-V in C-PCM": 5.1}, "energy_without_thermal_terms_by_ωB97M-V_kJ_per_mol": -76.5, "centre": "Ge6", "centre's_charge": 1.85, "centre's_neighbours": [{"atoms": "Ge6–N5", "group": "NH(Ge), which leaves", "length_ang": 1.815, "bond_order": 0.83, "charge": -1.09, "hydrogen_bonds_accepted": 0}, {"atoms": "Ge6–F7", "group": "F", "length_ang": 1.775, "bond_order": 0.6, "charge": -0.58, "hydrogen_bonds_accepted": 0, "angle_from_the_leaving_atom": 120}, {"atoms": "Ge6–F8", "group": "F", "length_ang": 1.775, "bond_order": 0.6, "charge": -0.58, "hydrogen_bonds_accepted": 0, "angle_from_the_leaving_atom": 123}, {"atoms": "Ge6–F9", "group": "F", "length_ang": 1.814, "bond_order": 0.55, "charge": -0.62, "hydrogen_bonds_accepted": 0, "angle_from_the_leaving_atom": 95}, {"atoms": "Ge6–O12", "group": "OH₂", "length_ang": 1.968, "bond_order": 0.44, "charge": -0.7, "hydrogen_bonds_accepted": 0, "angle_from_the_leaving_atom": 96}]}, {"point": "saddle 2", "what": "Between the two ends of its descents, H19 moves from F10 to N5.", "unstable_mode_per_cm": "424i", "that_mode_mostly_changes": ["N5–H19", "F10–H19"], "free_energy_at_25_C_kJ_per_mol": {"ωB97M-V": 9.0, "PBE0-D3(BJ)": 2.4, "r²SCAN-D4": -9.5, "LC-ωPBE-D3(BJ)": 9.7, "ωB97M-V in C-PCM": 19.4}, "energy_without_thermal_terms_by_ωB97M-V_kJ_per_mol": -58.7, "note": "By ωB97M-V, with the thermal terms, it lies under a neighbouring minimum, and so is no barrier from that side.", "centre": "Ge6", "centre's_charge": 1.87, "centre's_neighbours": [{"atoms": "Ge6–N5", "group": "NH(Ge), which leaves", "length_ang": 1.887, "bond_order": 0.7, "charge": -0.99, "hydrogen_bonds_accepted": 1}, {"atoms": "Ge6–F7", "group": "F", "length_ang": 1.8, "bond_order": 0.57, "charge": -0.6, "hydrogen_bonds_accepted": 0, "angle_from_the_leaving_atom": 94}, {"atoms": "Ge6–F8", "group": "F", "length_ang": 1.762, "bond_order": 0.63, "charge": -0.57, "hydrogen_bonds_accepted": 0, "angle_from_the_leaving_atom": 119}, {"atoms": "Ge6–F9", "group": "F", "length_ang": 1.762, "bond_order": 0.63, "charge": -0.57, "hydrogen_bonds_accepted": 0, "angle_from_the_leaving_atom": 120}, {"atoms": "Ge6–O12", "group": "OH₂", "length_ang": 1.967, "bond_order": 0.45, "charge": -0.7, "hydrogen_bonds_accepted": 0, "angle_from_the_leaving_atom": 92}], "other_changing_bonds": [{"atoms": "N5–H19", "length_ang": 1.307, "bond_order": 0.41}, {"atoms": "F10–H19", "length_ang": 1.142, "bond_order": 0.41}]}, {"point": "intermediate 2", "what": "an adduct", "molecules": "Ge₂H₇NO₄F₃⁺ + F⁻ + 2 H₂O", "free_energy_at_25_C_kJ_per_mol": {"ωB97M-V": 15.2, "PBE0-D3(BJ)": 6.9, "r²SCAN-D4": -5.2, "LC-ωPBE-D3(BJ)": 13.7, "ωB97M-V in C-PCM": 29.0}, "energy_without_thermal_terms_by_ωB97M-V_kJ_per_mol": -60.9, "centre": "Ge6", "centre's_charge": 1.89, "centre's_neighbours": [{"atoms": "Ge6–N5", "group": "NH₂(Ge), which leaves", "length_ang": 1.922, "bond_order": 0.63, "charge": -0.92, "hydrogen_bonds_accepted": 0}, {"atoms": "Ge6–F7", "group": "F", "length_ang": 1.796, "bond_order": 0.58, "charge": -0.6, "hydrogen_bonds_accepted": 0, "angle_from_the_leaving_atom": 92}, {"atoms": "Ge6–F8", "group": "F", "length_ang": 1.758, "bond_order": 0.64, "charge": -0.56, "hydrogen_bonds_accepted": 0, "angle_from_the_leaving_atom": 117}, {"atoms": "Ge6–F9", "group": "F", "length_ang": 1.758, "bond_order": 0.64, "charge": -0.56, "hydrogen_bonds_accepted": 0, "angle_from_the_leaving_atom": 120}, {"atoms": "Ge6–O12", "group": "OH₂", "length_ang": 1.938, "bond_order": 0.48, "charge": -0.7, "hydrogen_bonds_accepted": 0, "angle_from_the_leaving_atom": 92}]}, {"point": "saddle 3", "what": "Between the two ends of its descents, H18 moves from O13 to F10 and H21 moves from O12 to O13.", "unstable_mode_per_cm": "470i", "that_mode_mostly_changes": ["O13–H21", "O12–H21"], "free_energy_at_25_C_kJ_per_mol": {"ωB97M-V": 11.6, "PBE0-D3(BJ)": 2.4, "r²SCAN-D4": -10.9, "LC-ωPBE-D3(BJ)": 9.3, "ωB97M-V in C-PCM": 24.7}, "energy_without_thermal_terms_by_ωB97M-V_kJ_per_mol": -58.6, "note": "By ωB97M-V, with the thermal terms, it lies under a neighbouring minimum, and so is no barrier from that side.", "centre": "Ge6", "centre's_charge": 1.88, "centre's_neighbours": [{"atoms": "Ge6–N5", "group": "NH₂(Ge), which leaves", "length_ang": 1.933, "bond_order": 0.61, "charge": -0.91, "hydrogen_bonds_accepted": 0}, {"atoms": "Ge6–F7", "group": "F", "length_ang": 1.803, "bond_order": 0.57, "charge": -0.6, "hydrogen_bonds_accepted": 0, "angle_from_the_leaving_atom": 91}, {"atoms": "Ge6–F8", "group": "F", "length_ang": 1.763, "bond_order": 0.63, "charge": -0.57, "hydrogen_bonds_accepted": 0, "angle_from_the_leaving_atom": 117}, {"atoms": "Ge6–F9", "group": "F", "length_ang": 1.763, "bond_order": 0.63, "charge": -0.57, "hydrogen_bonds_accepted": 0, "angle_from_the_leaving_atom": 119}, {"atoms": "Ge6–O12", "group": "OH₂", "length_ang": 1.902, "bond_order": 0.53, "charge": -0.74, "hydrogen_bonds_accepted": 0, "angle_from_the_leaving_atom": 93}], "other_changing_bonds": [{"atoms": "F10–H18", "length_ang": 1.474, "bond_order": 0.18}, {"atoms": "O12–H21", "length_ang": 1.168, "bond_order": 0.46}, {"atoms": "O13–H18", "length_ang": 1.024, "bond_order": 0.66}, {"atoms": "O13–H21", "length_ang": 1.255, "bond_order": 0.38}]}, {"point": "intermediate 3", "what": "an adduct", "molecules": "Ge₂H₆NO₄F₃ + HF + 2 H₂O", "free_energy_at_25_C_kJ_per_mol": {"ωB97M-V": -17.9, "PBE0-D3(BJ)": -21.9, "r²SCAN-D4": -32.7, "LC-ωPBE-D3(BJ)": -16.4, "ωB97M-V in C-PCM": -8.4}, "energy_without_thermal_terms_by_ωB97M-V_kJ_per_mol": -97.3, "centre": "Ge6", "centre's_charge": 1.86, "centre's_neighbours": [{"atoms": "Ge6–N5", "group": "NH₂(Ge), which leaves", "length_ang": 2.055, "bond_order": 0.48, "charge": -0.89, "hydrogen_bonds_accepted": 0}, {"atoms": "Ge6–F7", "group": "F", "length_ang": 1.776, "bond_order": 0.6, "charge": -0.58, "hydrogen_bonds_accepted": 0, "angle_from_the_leaving_atom": 86}, {"atoms": "Ge6–F8", "group": "F", "length_ang": 1.775, "bond_order": 0.6, "charge": -0.58, "hydrogen_bonds_accepted": 0, "angle_from_the_leaving_atom": 86}, {"atoms": "Ge6–F9", "group": "F", "length_ang": 1.801, "bond_order": 0.57, "charge": -0.61, "hydrogen_bonds_accepted": 0, "angle_from_the_leaving_atom": 173}, {"atoms": "Ge6–O11", "group": "OH", "length_ang": 1.778, "bond_order": 0.77, "charge": -0.84, "hydrogen_bonds_accepted": 1, "angle_from_the_leaving_atom": 95}]}, {"point": "saddle 4", "what": "Between the two ends of its descents, Ge6–F10 forms and H19 moves from F10 to O11.", "unstable_mode_per_cm": "62i", "that_mode_mostly_changes": ["Ge6–F10"], "free_energy_at_25_C_kJ_per_mol": {"ωB97M-V": -11.3, "PBE0-D3(BJ)": -6.7, "r²SCAN-D4": -22.1, "LC-ωPBE-D3(BJ)": -4.9, "ωB97M-V in C-PCM": -2.1}, "energy_without_thermal_terms_by_ωB97M-V_kJ_per_mol": -87.9, "centre": "Ge6", "centre's_charge": 1.84, "centre's_neighbours": [{"atoms": "Ge6–N5", "group": "NH₂(Ge), which leaves", "length_ang": 1.978, "bond_order": 0.55, "charge": -0.87, "hydrogen_bonds_accepted": 0}, {"atoms": "Ge6–F7", "group": "F", "length_ang": 1.77, "bond_order": 0.6, "charge": -0.59, "hydrogen_bonds_accepted": 0, "angle_from_the_leaving_atom": 102}, {"atoms": "Ge6–F8", "group": "F", "length_ang": 1.841, "bond_order": 0.5, "charge": -0.6, "hydrogen_bonds_accepted": 1, "angle_from_the_leaving_atom": 87}, {"atoms": "Ge6–F9", "group": "F", "length_ang": 1.81, "bond_order": 0.54, "charge": -0.62, "hydrogen_bonds_accepted": 0, "angle_from_the_leaving_atom": 86}, {"atoms": "Ge6–F10", "group": "FH", "length_ang": 2.823, "bond_order": 0.06, "charge": -0.58, "hydrogen_bonds_accepted": 0, "angle_from_the_leaving_atom": 69}, {"atoms": "Ge6–O12", "group": "OH", "length_ang": 1.781, "bond_order": 0.79, "charge": -0.85, "hydrogen_bonds_accepted": 0, "angle_from_the_leaving_atom": 146}], "other_changing_bonds": [{"atoms": "F10–H19", "length_ang": 1.037, "bond_order": 0.52}, {"atoms": "O11–H19", "length_ang": 1.365, "bond_order": 0.29}]}, {"point": "intermediate 4", "what": "an adduct", "molecules": "Ge₂H₆NO₄F₄⁻ + H₃O⁺ + H₂O", "free_energy_at_25_C_kJ_per_mol": {"ωB97M-V": -63.6, "PBE0-D3(BJ)": -59.1, "r²SCAN-D4": -79.7, "LC-ωPBE-D3(BJ)": -58.5, "ωB97M-V in C-PCM": -47.0}, "energy_without_thermal_terms_by_ωB97M-V_kJ_per_mol": -146.8, "centre": "Ge6", "centre's_charge": 1.82, "centre's_neighbours": [{"atoms": "Ge6–N5", "group": "NH₂(Ge), which leaves", "length_ang": 2.064, "bond_order": 0.45, "charge": -0.88, "hydrogen_bonds_accepted": 0}, {"atoms": "Ge6–F7", "group": "F", "length_ang": 1.812, "bond_order": 0.55, "charge": -0.62, "hydrogen_bonds_accepted": 0, "angle_from_the_leaving_atom": 179}, {"atoms": "Ge6–F8", "group": "F", "length_ang": 1.852, "bond_order": 0.48, "charge": -0.6, "hydrogen_bonds_accepted": 1, "angle_from_the_leaving_atom": 89}, {"atoms": "Ge6–F9", "group": "F", "length_ang": 1.851, "bond_order": 0.48, "charge": -0.6, "hydrogen_bonds_accepted": 1, "angle_from_the_leaving_atom": 88}, {"atoms": "Ge6–F10", "group": "F", "length_ang": 1.822, "bond_order": 0.53, "charge": -0.62, "hydrogen_bonds_accepted": 0, "angle_from_the_leaving_atom": 87}, {"atoms": "Ge6–O12", "group": "OH", "length_ang": 1.866, "bond_order": 0.58, "charge": -0.82, "hydrogen_bonds_accepted": 1, "angle_from_the_leaving_atom": 89}]}, {"point": "saddle 5", "what": "Between the two ends of its descents, Ge6–N5 breaks.", "unstable_mode_per_cm": "54i", "that_mode_mostly_changes": ["N5–Ge6"], "free_energy_at_25_C_kJ_per_mol": {"ωB97M-V": -21.1, "PBE0-D3(BJ)": -17.0, "r²SCAN-D4": -34.2, "LC-ωPBE-D3(BJ)": -14.1, "ωB97M-V in C-PCM": -15.5}, "energy_without_thermal_terms_by_ωB97M-V_kJ_per_mol": -98.1, "centre": "Ge6", "centre's_charge": 1.91, "centre's_neighbours": [{"atoms": "Ge6–N5", "group": "NH₂(Ge), which leaves", "length_ang": 3.418, "bond_order": 0, "charge": -0.97, "hydrogen_bonds_accepted": 0}, {"atoms": "Ge6–F7", "group": "F", "length_ang": 1.843, "bond_order": 0.49, "charge": -0.58, "hydrogen_bonds_accepted": 2, "angle_from_the_leaving_atom": 85}, {"atoms": "Ge6–F8", "group": "F", "length_ang": 1.769, "bond_order": 0.61, "charge": -0.57, "hydrogen_bonds_accepted": 0, "angle_from_the_leaving_atom": 63}, {"atoms": "Ge6–F9", "group": "F", "length_ang": 1.809, "bond_order": 0.55, "charge": -0.61, "hydrogen_bonds_accepted": 0, "angle_from_the_leaving_atom": 91}, {"atoms": "Ge6–F10", "group": "F", "length_ang": 1.765, "bond_order": 0.61, "charge": -0.58, "hydrogen_bonds_accepted": 0, "angle_from_the_leaving_atom": 172}, {"atoms": "Ge6–O12", "group": "OH", "length_ang": 1.795, "bond_order": 0.71, "charge": -0.81, "hydrogen_bonds_accepted": 1, "angle_from_the_leaving_atom": 73}]}, {"point": "the products' complex", "molecules": "GeHOF₄⁻ + GeH₆NO₃⁺ + 2 H₂O", "free_energy_at_25_C_kJ_per_mol": {"ωB97M-V": -65.8, "PBE0-D3(BJ)": -65.1, "r²SCAN-D4": -76.6, "LC-ωPBE-D3(BJ)": -61.4, "ωB97M-V in C-PCM": -62.1}, "energy_without_thermal_terms_by_ωB97M-V_kJ_per_mol": -142.8, "centre": "Ge6", "centre's_charge": 1.92, "centre's_neighbours": [{"atoms": "Ge6–N5", "group": "NH₃(Ge), which leaves", "length_ang": 4.159, "bond_order": 0, "charge": -0.77, "hydrogen_bonds_accepted": 0}, {"atoms": "Ge6–F7", "group": "F", "length_ang": 1.784, "bond_order": 0.58, "charge": -0.56, "hydrogen_bonds_accepted": 1}, {"atoms": "Ge6–F8", "group": "F", "length_ang": 1.811, "bond_order": 0.55, "charge": -0.62, "hydrogen_bonds_accepted": 0}, {"atoms": "Ge6–F9", "group": "F", "length_ang": 1.825, "bond_order": 0.52, "charge": -0.59, "hydrogen_bonds_accepted": 1}, {"atoms": "Ge6–F10", "group": "F", "length_ang": 1.767, "bond_order": 0.62, "charge": -0.58, "hydrogen_bonds_accepted": 0}, {"atoms": "Ge6–O12", "group": "OH", "length_ang": 1.784, "bond_order": 0.74, "charge": -0.83, "hydrogen_bonds_accepted": 1}]}], "barrier": {"at_25_C_kJ_per_mol": {"ωB97M-V": 57.0, "PBE0-D3(BJ)": 51.3, "r²SCAN-D4": 54.5, "LC-ωPBE-D3(BJ)": 56.5, "ωB97M-V in C-PCM": 50.3}, "range_over_the_methods_kJ_per_mol": 6.7, "that_range_as_percent_of_ωB97M-V's_barrier": 12, "by_ωB97M-V_it_runs": "from intermediate 7, a side well that is reached more easily than that top, to saddle 5", "its_parts_by_ωB97M-V_kJ_per_mol": {"energy_in_a_vacuum": 5.8, "the_continuum": 59.5, "zero_point_energy": -7.8, "thermal_enthalpy": -0.6, "minus_T_times_entropy": 0.0}, "the_same_rise_by_the_structures'_B3LYP-D4_kJ_per_mol": 54.3}, "rates": [{"celsius": 25, "barrier_by_ωB97M-V_kJ_per_mol": 57.0, "log10_of_the_rate_per_second_with_1_mol_per_L_of_etchant": {"ωB97M-V": 2.8, "PBE0-D3(BJ)": 3.8, "r²SCAN-D4": 3.2, "LC-ωPBE-D3(BJ)": 2.9, "ωB97M-V in C-PCM": 4.0}}, {"celsius": 80, "barrier_by_ωB97M-V_kJ_per_mol": 57.3, "log10_of_the_rate_per_second_with_1_mol_per_L_of_etchant": {"ωB97M-V": 4.4, "PBE0-D3(BJ)": 5.2, "r²SCAN-D4": 4.7, "LC-ωPBE-D3(BJ)": 4.5, "ωB97M-V in C-PCM": 5.4}}], "another_path": {"mechanism": "associative: the centre takes a new group, and the bond breaks afterwards", "points": ["the reactants' complex", {"point": "saddle 6", "what": "Between the two ends of its descents, Ge6–F10 forms and H18 moves from F10 to O13.", "unstable_mode_per_cm": "38i", "that_mode_mostly_changes": ["Ge6–F10"], "free_energy_at_25_C_kJ_per_mol": {"ωB97M-V": 28.7, "PBE0-D3(BJ)": 25.9, "r²SCAN-D4": 24.6, "LC-ωPBE-D3(BJ)": 32.0, "ωB97M-V in C-PCM": 32.2}, "energy_without_thermal_terms_by_ωB97M-V_kJ_per_mol": -38.0, "centre": "Ge6", "centre's_charge": 1.92, "centre's_neighbours": [{"atoms": "Ge6–N5", "group": "NH(Ge), which leaves", "length_ang": 1.771, "bond_order": 0.94, "charge": -1.1, "hydrogen_bonds_accepted": 0}, {"atoms": "Ge6–F7", "group": "F", "length_ang": 1.74, "bond_order": 0.66, "charge": -0.55, "hydrogen_bonds_accepted": 0, "angle_from_the_leaving_atom": 113}, {"atoms": "Ge6–F8", "group": "F", "length_ang": 1.754, "bond_order": 0.63, "charge": -0.55, "hydrogen_bonds_accepted": 1, "angle_from_the_leaving_atom": 118}, {"atoms": "Ge6–F9", "group": "F", "length_ang": 1.739, "bond_order": 0.67, "charge": -0.55, "hydrogen_bonds_accepted": 0, "angle_from_the_leaving_atom": 115}, {"atoms": "Ge6–F10", "group": "FH", "length_ang": 3.277, "bond_order": 0, "charge": -0.58, "hydrogen_bonds_accepted": 1, "angle_from_the_leaving_atom": 62}], "other_changing_bonds": [{"atoms": "F10–H18", "length_ang": 1.015, "bond_order": 0.55}, {"atoms": "O13–H18", "length_ang": 1.409, "bond_order": 0.26}]}, {"point": "intermediate 5", "what": "an adduct", "molecules": "Ge₂H₄NO₃F₄⁻ + H₃O⁺ + 2 H₂O", "free_energy_at_25_C_kJ_per_mol": {"ωB97M-V": -20.4, "PBE0-D3(BJ)": -18.5, "r²SCAN-D4": -30.2, "LC-ωPBE-D3(BJ)": -15.5, "ωB97M-V in C-PCM": -8.6}, "energy_without_thermal_terms_by_ωB97M-V_kJ_per_mol": -100.4, "centre": "Ge6", "centre's_charge": 1.86, "centre's_neighbours": [{"atoms": "Ge6–N5", "group": "NH(Ge), which leaves", "length_ang": 1.814, "bond_order": 0.82, "charge": -1.09, "hydrogen_bonds_accepted": 0}, {"atoms": "Ge6–F7", "group": "F", "length_ang": 1.819, "bond_order": 0.53, "charge": -0.62, "hydrogen_bonds_accepted": 0, "angle_from_the_leaving_atom": 94}, {"atoms": "Ge6–F8", "group": "F", "length_ang": 1.796, "bond_order": 0.56, "charge": -0.57, "hydrogen_bonds_accepted": 1, "angle_from_the_leaving_atom": 122}, {"atoms": "Ge6–F9", "group": "F", "length_ang": 1.774, "bond_order": 0.61, "charge": -0.58, "hydrogen_bonds_accepted": 0, "angle_from_the_leaving_atom": 124}, {"atoms": "Ge6–F10", "group": "F", "length_ang": 1.856, "bond_order": 0.48, "charge": -0.6, "hydrogen_bonds_accepted": 1, "angle_from_the_leaving_atom": 92}]}, {"point": "saddle 7", "what": "Between the two ends of its descents, H17 moves from O12 to N5.", "unstable_mode_per_cm": "886i", "that_mode_mostly_changes": ["N5–H17", "O12–H17"], "free_energy_at_25_C_kJ_per_mol": {"ωB97M-V": -13.6, "PBE0-D3(BJ)": -17.5, "r²SCAN-D4": -31.1, "LC-ωPBE-D3(BJ)": -12.2, "ωB97M-V in C-PCM": -4.7}, "energy_without_thermal_terms_by_ωB97M-V_kJ_per_mol": -81.4, "centre": "Ge6", "centre's_charge": 1.89, "centre's_neighbours": [{"atoms": "Ge6–N5", "group": "NH(Ge), which leaves", "length_ang": 1.881, "bond_order": 0.7, "charge": -1.0, "hydrogen_bonds_accepted": 1}, {"atoms": "Ge6–F7", "group": "F", "length_ang": 1.764, "bond_order": 0.63, "charge": -0.57, "hydrogen_bonds_accepted": 0, "angle_from_the_leaving_atom": 119}, {"atoms": "Ge6–F8", "group": "F", "length_ang": 1.809, "bond_order": 0.55, "charge": -0.62, "hydrogen_bonds_accepted": 0, "angle_from_the_leaving_atom": 92}, {"atoms": "Ge6–F9", "group": "F", "length_ang": 1.766, "bond_order": 0.63, "charge": -0.57, "hydrogen_bonds_accepted": 0, "angle_from_the_leaving_atom": 123}, {"atoms": "Ge6–F10", "group": "F", "length_ang": 1.856, "bond_order": 0.47, "charge": -0.59, "hydrogen_bonds_accepted": 1, "angle_from_the_leaving_atom": 90}], "other_changing_bonds": [{"atoms": "N5–H17", "length_ang": 1.325, "bond_order": 0.4}, {"atoms": "O12–H17", "length_ang": 1.195, "bond_order": 0.44}]}, {"point": "intermediate 6", "what": "an adduct", "molecules": "Ge₂H₅NO₃F₄ + 3 H₂O", "free_energy_at_25_C_kJ_per_mol": {"ωB97M-V": -29.0, "PBE0-D3(BJ)": -27.8, "r²SCAN-D4": -38.8, "LC-ωPBE-D3(BJ)": -23.2, "ωB97M-V in C-PCM": -18.7}, "energy_without_thermal_terms_by_ωB97M-V_kJ_per_mol": -106.7, "centre": "Ge6", "centre's_charge": 1.91, "centre's_neighbours": [{"atoms": "Ge6–N5", "group": "NH₂(Ge), which leaves", "length_ang": 1.926, "bond_order": 0.62, "charge": -0.9, "hydrogen_bonds_accepted": 0}, {"atoms": "Ge6–F7", "group": "F", "length_ang": 1.763, "bond_order": 0.63, "charge": -0.57, "hydrogen_bonds_accepted": 0, "angle_from_the_leaving_atom": 125}, {"atoms": "Ge6–F8", "group": "F", "length_ang": 1.805, "bond_order": 0.55, "charge": -0.61, "hydrogen_bonds_accepted": 0, "angle_from_the_leaving_atom": 90}, {"atoms": "Ge6–F9", "group": "F", "length_ang": 1.76, "bond_order": 0.64, "charge": -0.57, "hydrogen_bonds_accepted": 0, "angle_from_the_leaving_atom": 117}, {"atoms": "Ge6–F10", "group": "F", "length_ang": 1.825, "bond_order": 0.52, "charge": -0.59, "hydrogen_bonds_accepted": 1, "angle_from_the_leaving_atom": 90}]}, {"point": "saddle 8", "what": "Between the two ends of its descents, Ge6–O12 forms.", "unstable_mode_per_cm": "43i", "that_mode_mostly_changes": ["Ge6–O12"], "free_energy_at_25_C_kJ_per_mol": {"ωB97M-V": -26.5, "PBE0-D3(BJ)": -21.0, "r²SCAN-D4": -34.4, "LC-ωPBE-D3(BJ)": -20.7, "ωB97M-V in C-PCM": -20.3}, "energy_without_thermal_terms_by_ωB97M-V_kJ_per_mol": -97.1, "centre": "Ge6", "centre's_charge": 1.91, "centre's_neighbours": [{"atoms": "Ge6–N5", "group": "NH₂(Ge), which leaves", "length_ang": 1.942, "bond_order": 0.6, "charge": -0.89, "hydrogen_bonds_accepted": 0}, {"atoms": "Ge6–F7", "group": "F", "length_ang": 1.817, "bond_order": 0.53, "charge": -0.59, "hydrogen_bonds_accepted": 0, "angle_from_the_leaving_atom": 89}, {"atoms": "Ge6–F8", "group": "F", "length_ang": 1.764, "bond_order": 0.64, "charge": -0.56, "hydrogen_bonds_accepted": 0, "angle_from_the_leaving_atom": 135}, {"atoms": "Ge6–F9", "group": "F", "length_ang": 1.804, "bond_order": 0.56, "charge": -0.61, "hydrogen_bonds_accepted": 0, "angle_from_the_leaving_atom": 88}, {"atoms": "Ge6–F10", "group": "F", "length_ang": 1.759, "bond_order": 0.63, "charge": -0.57, "hydrogen_bonds_accepted": 0, "angle_from_the_leaving_atom": 112}, {"atoms": "Ge6–O12", "group": "OH₂", "length_ang": 3.311, "bond_order": 0, "charge": -0.74, "hydrogen_bonds_accepted": 1, "angle_from_the_leaving_atom": 71}], "other_imaginary_modes_counted_as_real_per_cm": ["10i"]}, {"point": "intermediate 7", "what": "an adduct", "molecules": "Ge₂H₇NO₄F₄ + 2 H₂O", "free_energy_at_25_C_kJ_per_mol": {"ωB97M-V": -78.1, "PBE0-D3(BJ)": -68.2, "r²SCAN-D4": -88.7, "LC-ωPBE-D3(BJ)": -70.6, "ωB97M-V in C-PCM": -65.8}, "energy_without_thermal_terms_by_ωB97M-V_kJ_per_mol": -163.5, "centre": "Ge6", "centre's_charge": 1.84, "centre's_neighbours": [{"atoms": "Ge6–N5", "group": "NH₂(Ge), which leaves", "length_ang": 2.041, "bond_order": 0.47, "charge": -0.89, "hydrogen_bonds_accepted": 0}, {"atoms": "Ge6–F7", "group": "F", "length_ang": 1.801, "bond_order": 0.56, "charge": -0.61, "hydrogen_bonds_accepted": 0, "angle_from_the_leaving_atom": 179}, {"atoms": "Ge6–F8", "group": "F", "length_ang": 1.81, "bond_order": 0.54, "charge": -0.62, "hydrogen_bonds_accepted": 0, "angle_from_the_leaving_atom": 88}, {"atoms": "Ge6–F9", "group": "F", "length_ang": 1.834, "bond_order": 0.5, "charge": -0.6, "hydrogen_bonds_accepted": 1, "angle_from_the_leaving_atom": 89}, {"atoms": "Ge6–F10", "group": "F", "length_ang": 1.81, "bond_order": 0.54, "charge": -0.62, "hydrogen_bonds_accepted": 0, "angle_from_the_leaving_atom": 89}, {"atoms": "Ge6–O12", "group": "OH₂", "length_ang": 1.965, "bond_order": 0.44, "charge": -0.69, "hydrogen_bonds_accepted": 0, "angle_from_the_leaving_atom": 91}]}, {"point": "saddle 9", "what": "Between the two ends of its descents, H21 moves from O12 to O13.", "unstable_mode_per_cm": "482i", "that_mode_mostly_changes": ["O13–H21", "O12–H21"], "free_energy_at_25_C_kJ_per_mol": {"ωB97M-V": -70.9, "PBE0-D3(BJ)": -66.3, "r²SCAN-D4": -88.3, "LC-ωPBE-D3(BJ)": -66.5, "ωB97M-V in C-PCM": -61.1}, "energy_without_thermal_terms_by_ωB97M-V_kJ_per_mol": -147.9, "note": "By ωB97M-V, with the thermal terms, it lies under a neighbouring minimum, and so is no barrier from that side.", "centre": "Ge6", "centre's_charge": 1.83, "centre's_neighbours": [{"atoms": "Ge6–N5", "group": "NH₂(Ge), which leaves", "length_ang": 2.045, "bond_order": 0.46, "charge": -0.89, "hydrogen_bonds_accepted": 0}, {"atoms": "Ge6–F7", "group": "F", "length_ang": 1.86, "bond_order": 0.46, "charge": -0.59, "hydrogen_bonds_accepted": 2, "angle_from_the_leaving_atom": 89}, {"atoms": "Ge6–F8", "group": "F", "length_ang": 1.813, "bond_order": 0.54, "charge": -0.62, "hydrogen_bonds_accepted": 0, "angle_from_the_leaving_atom": 88}, {"atoms": "Ge6–F9", "group": "F", "length_ang": 1.817, "bond_order": 0.53, "charge": -0.63, "hydrogen_bonds_accepted": 0, "angle_from_the_leaving_atom": 88}, {"atoms": "Ge6–F10", "group": "F", "length_ang": 1.806, "bond_order": 0.56, "charge": -0.61, "hydrogen_bonds_accepted": 0, "angle_from_the_leaving_atom": 179}, {"atoms": "Ge6–O12", "group": "OH₂", "length_ang": 1.912, "bond_order": 0.51, "charge": -0.75, "hydrogen_bonds_accepted": 0, "angle_from_the_leaving_atom": 87}], "other_changing_bonds": [{"atoms": "O12–H21", "length_ang": 1.194, "bond_order": 0.43}, {"atoms": "O13–H21", "length_ang": 1.223, "bond_order": 0.4}]}, "intermediate 4", "saddle 5", "the products' complex"], "barrier_at_25_C_kJ_per_mol": {"ωB97M-V": 57.0, "PBE0-D3(BJ)": 51.3, "r²SCAN-D4": 54.5, "LC-ωPBE-D3(BJ)": 56.5, "ωB97M-V in C-PCM": 50.3}}, "other_minima": [{"point": "intermediate 8", "what": "an adduct", "molecules": "Ge₂H₈NO₅F₃ + HF + H₂O", "free_energy_at_25_C_kJ_per_mol": {"ωB97M-V": -49.4, "PBE0-D3(BJ)": -45.9, "r²SCAN-D4": -64.9, "LC-ωPBE-D3(BJ)": -45.6, "ωB97M-V in C-PCM": -39.7}, "energy_without_thermal_terms_by_ωB97M-V_kJ_per_mol": -130.0, "centre": "Ge6", "centre's_charge": 1.81, "centre's_neighbours": [{"atoms": "Ge6–N5", "group": "NH₂(Ge), which leaves", "length_ang": 2.037, "bond_order": 0.48, "charge": -0.89, "hydrogen_bonds_accepted": 0}, {"atoms": "Ge6–F7", "group": "F", "length_ang": 1.807, "bond_order": 0.56, "charge": -0.61, "hydrogen_bonds_accepted": 0, "angle_from_the_leaving_atom": 178}, {"atoms": "Ge6–F8", "group": "F", "length_ang": 1.828, "bond_order": 0.5, "charge": -0.6, "hydrogen_bonds_accepted": 1, "angle_from_the_leaving_atom": 89}, {"atoms": "Ge6–F9", "group": "F", "length_ang": 1.818, "bond_order": 0.53, "charge": -0.62, "hydrogen_bonds_accepted": 0, "angle_from_the_leaving_atom": 88}, {"atoms": "Ge6–O11", "group": "OH", "length_ang": 1.863, "bond_order": 0.59, "charge": -0.79, "hydrogen_bonds_accepted": 1, "angle_from_the_leaving_atom": 89}, {"atoms": "Ge6–O12", "group": "OH₂", "length_ang": 1.986, "bond_order": 0.43, "charge": -0.68, "hydrogen_bonds_accepted": 0, "angle_from_the_leaving_atom": 90}]}], "net_reaction": {"about": "That bond's reaction with the neutral reagent, between separate molecules in the continuum with no explicit water, each at 1 mol/L but for water, which is pure. Against eight measured equilibria, ωB97M-V's net reactions are 28 kJ/mol (109%) too favourable for the four in which HF replaces a borate's OH, and 6 (47%) off on average for the rest. Against the NBS tables (Wagman et al., J. Phys. Chem. Ref. Data 11, Suppl. 2, 1982), ωB97M-V in SMD hydrates a lone HF 14 kJ/mol (43%) too weakly, and a water 4 kJ/mol (16%) too strongly, which by itself makes the side with HF too high.", "smiles": "F + [OH][Ge]([OH])([OH])[NH][Ge]([F])([F])[F] >> [F][Ge]([F])([F])[F] + [NH2][Ge]([OH])([OH])[OH]", "free_energy_at_25_C_kJ_per_mol": {"ωB97M-V": -1.8, "PBE0-D3(BJ)": 0.1, "r²SCAN-D4": -7.6, "LC-ωPBE-D3(BJ)": 2.3, "CCSD(T)": 1.5, "ωB97M-V in C-PCM": 1.9}, "energy_without_thermal_terms_by_ωB97M-V_kJ_per_mol": 5.2}, "other_saddles_or_held_points": {"about": "These are the structures' own B3LYP-D4 energies, with no thermal terms, above the reactants' complex. None is on the paths above.", "list": [{"between": ["intermediate 8", "intermediate 3"], "is_a_saddle": true, "energy_kJ_per_mol": -37.4, "changing_bonds_ang": ["Ge–O 2.99"]}, {"between": ["intermediate 7", "intermediate 3"], "is_a_saddle": true, "energy_kJ_per_mol": -28.1, "changing_bonds_ang": ["Ge–F 2.79", "F–H 1.08", "O–H 1.28"]}]}, "starts_in_the_search": 9094, "series": ["MF₃–NHM(OH)₃, in which what changes is the element M", "GeF₃–NHGe(OH)₃ with each etchant"], "structures_ang": {"the separate cluster": ["O 1.039 1.197 2.059", "Ge 0.008 0.064 1.167", "O 0.820 -1.444 0.696", "O -1.320 -0.127 2.325", "N -0.553 0.661 -0.472", "Ge -0.127 0.010 -2.067", "F 1.577 -0.070 -2.419", "F -0.810 0.944 -3.364", "F -0.643 -1.625 -2.378", "H 1.825 1.457 1.552", "H 1.351 -1.845 1.404", "H -2.018 -0.716 1.994", "H -1.149 1.492 -0.496"], "the reactants' complex": ["O 2.835 0.803 1.533", "Ge 1.458 0.282 0.545", "O 0.913 1.689 -0.396", "O 0.304 -0.347 1.719", "N 1.852 -1.124 -0.578", "Ge 1.226 -2.776 -0.461", "F -0.494 -2.970 -0.741", "F 1.413 -3.539 1.091", "F 1.947 -3.867 -1.604", "F -0.546 0.889 -2.518", "O -2.020 -0.597 -1.360", "O -2.195 0.509 1.075", "O -1.247 3.018 0.777", "H 3.604 1.068 1.001", "H 0.426 1.424 -1.214", "H -0.634 -0.093 1.523", "H 2.429 -0.940 -1.403", "H -1.189 0.229 -2.029", "H -1.570 -1.448 -1.213", "H -2.156 -0.209 -0.452", "H -2.965 0.406 1.654", "H -1.990 1.481 1.035", "H -0.406 2.663 0.408", "H -0.996 3.447 1.609"], "saddle 1": ["O 1.216 -0.234 1.101", "Ge 0.555 -1.479 0.012", "O 0.899 -2.990 0.863", "O -1.184 -1.278 -0.240", "N 1.405 -1.492 -1.623", "Ge 1.152 -0.467 -3.051", "F 1.374 -1.365 -4.534", "F -0.451 0.183 -3.192", "F 2.232 0.874 -3.325", "F -1.900 1.350 -0.229", "O -0.347 0.407 3.263", "O 0.760 1.711 -0.726", "O -2.199 1.803 2.061", "H 1.209 0.620 0.596", "H 0.656 -3.778 0.348", "H -1.458 -0.331 -0.263", "H 2.320 -1.953 -1.623", "H -2.064 1.566 0.847", "H -0.684 -0.413 3.656", "H 0.241 0.117 2.521", "H -0.212 1.767 -0.611", "H -1.520 1.246 2.568", "H -3.076 1.509 2.356", "H 1.076 2.626 -0.773"], "intermediate 1": ["O -1.577 -0.926 -0.057", "Ge 0.037 -1.584 -0.461", "O 0.618 -2.018 1.176", "O -0.102 -3.012 -1.504", "N 1.090 -0.434 -1.387", "Ge 1.837 1.163 -0.957", "F 1.364 2.620 -1.853", "F 2.931 1.373 0.425", "F 3.263 0.963 -2.060", "F -2.337 -0.610 2.270", "O 0.350 0.396 2.535", "O 0.437 1.709 0.313", "O -1.939 1.610 -0.913", "H -1.768 -0.054 -0.491", "H 1.489 -2.448 1.159", "H -0.562 -3.749 -1.070", "H 1.605 -0.903 -2.135", "H -2.716 2.068 -0.555", "H -2.027 -0.766 1.340", "H 0.597 -0.498 2.205", "H 0.385 1.212 1.208", "H -0.594 0.292 2.755", "H -1.903 1.846 -1.855", "H -0.475 1.751 -0.088"], "saddle 2": ["O -2.189 -0.079 1.902", "Ge -1.798 0.198 0.220", "O -1.365 -1.269 -0.705", "O -3.219 1.029 -0.421", "N -0.205 1.206 0.027", "Ge 0.591 1.424 -1.669", "F 0.439 3.218 -1.662", "F -0.422 1.299 -3.106", "F 2.343 1.556 -1.797", "F 1.493 0.323 1.556", "O -0.098 -1.162 3.172", "O 0.886 -0.510 -1.868", "O 2.687 -1.303 -0.229", "H -1.444 -0.525 2.400", "H -2.122 -1.808 -0.991", "H -3.133 1.250 -1.364", "H -0.400 2.149 0.391", "H 2.366 -0.796 0.552", "H 0.700 0.728 0.841", "H 0.594 -0.703 2.645", "H 0.060 -1.009 -1.620", "H 0.012 -2.104 2.971", "H 2.593 -2.238 0.009", "H 1.631 -0.873 -1.254"], "intermediate 2": ["O -2.184 -0.076 1.922", "Ge -1.822 0.184 0.239", "O -1.368 -1.256 -0.706", "O -3.182 1.089 -0.416", "N -0.190 1.194 0.045", "Ge 0.606 1.408 -1.692", "F 0.385 3.190 -1.652", "F -0.452 1.265 -3.089", "F 2.348 1.597 -1.833", "F 1.564 0.124 1.609", "O -0.102 -1.123 3.155", "O 0.923 -0.497 -1.846", "O 2.666 -1.261 -0.226", "H -1.424 -0.520 2.417", "H -2.115 -1.805 -1.001", "H -3.110 1.239 -1.374", "H -0.367 2.137 0.421", "H 2.301 -0.779 0.579", "H 0.557 0.745 0.707", "H 0.606 -0.700 2.592", "H 0.099 -1.004 -1.620", "H -0.017 -2.077 3.004", "H 2.595 -2.208 -0.031", "H 1.683 -0.863 -1.203"], "saddle 3": ["O -3.079 0.972 -0.877", "Ge -1.840 0.152 0.067", "O -2.273 0.086 1.757", "O -1.438 -1.383 -0.728", "N -0.157 1.069 -0.147", "Ge 0.725 1.072 -1.867", "F 0.567 2.864 -1.981", "F -0.294 0.879 -3.294", "F 2.480 1.221 -1.942", "F 1.533 0.046 1.581", "O -0.278 -0.898 3.181", "O 0.983 -0.812 -1.835", "O 2.454 -1.570 -0.069", "H -3.570 1.639 -0.367", "H -1.541 -0.295 2.340", "H -2.206 -1.941 -0.938", "H -0.302 2.050 0.129", "H 2.167 -0.930 0.677", "H 0.534 0.657 0.573", "H 0.481 -0.547 2.637", "H 1.730 -1.197 -1.024", "H -0.188 -0.481 4.052", "H 3.385 -1.379 -0.268", "H 0.129 -1.275 -1.658"], "intermediate 3": ["O 2.678 1.980 1.004", "Ge 1.238 1.092 0.501", "O 1.480 -0.654 0.341", "O 0.010 1.652 1.615", "N 0.824 1.523 -1.318", "Ge -0.708 0.594 -2.323", "F 0.090 1.151 -3.809", "F -1.788 1.744 -1.511", "F -2.097 -0.025 -3.288", "F -2.383 0.452 1.539", "O -0.372 -1.022 -1.664", "O 0.309 -2.264 2.171", "O -1.875 -1.680 0.601", "H 3.473 1.734 0.501", "H 1.126 -1.203 1.090", "H -0.868 1.202 1.538", "H 0.655 2.535 -1.390", "H 1.679 1.352 -1.867", "H 0.407 -1.040 -1.056", "H -2.184 -0.491 1.117", "H 0.673 -3.162 2.233", "H -1.462 -1.506 -0.278", "H -1.133 -2.009 1.166", "H 0.229 -1.955 3.088"], "saddle 4": ["O -1.285 1.184 -1.051", "Ge -1.154 0.869 0.693", "O -2.389 -0.292 1.144", "O -1.213 2.292 1.729", "N 0.568 0.130 1.113", "Ge 2.243 1.040 0.585", "F 2.408 2.262 1.856", "F 1.206 2.127 -0.478", "F 3.099 -0.258 1.511", "F 1.647 -1.085 -1.175", "O -0.554 -1.284 -2.116", "O 3.591 1.109 -0.576", "O -2.082 -2.618 -0.267", "H -0.531 1.738 -1.330", "H -2.319 -1.145 0.641", "H -2.007 2.835 1.593", "H 0.617 0.000 2.135", "H 0.618 -0.819 0.717", "H 0.706 -1.193 -1.598", "H -1.086 -1.862 -1.514", "H 3.367 1.697 -1.316", "H -0.917 -0.384 -1.950", "H -1.631 -3.309 0.245", "H -2.899 -3.033 -0.589"], "intermediate 4": ["O -1.811 0.894 -2.177", "Ge -1.976 0.129 -0.599", "O -3.516 -0.729 -0.461", "O -1.937 1.255 0.778", "N -0.506 -1.021 -0.262", "Ge 1.336 -0.785 -1.163", "F 2.962 -0.622 -1.946", "F 0.478 -0.370 -2.750", "F 2.101 -1.298 0.442", "F 1.230 -2.545 -1.621", "O 0.529 1.713 1.600", "O 1.307 1.010 -0.654", "O 1.278 -0.395 2.851", "H -0.969 0.592 -2.593", "H -3.766 -1.190 -1.281", "H -2.615 1.951 0.745", "H -0.347 -1.030 0.755", "H -0.795 -1.978 -0.498", "H -0.458 1.637 1.447", "H 0.802 0.929 2.203", "H 2.063 1.495 -1.020", "H 0.930 1.463 0.652", "H 1.681 -0.824 2.063", "H 2.001 -0.281 3.489"], "saddle 5": ["O 1.361 1.937 0.382", "Ge -0.205 2.008 -0.524", "O -1.550 1.433 0.476", "O -0.665 3.721 -0.713", "N 0.105 0.935 -1.951", "Ge -0.910 -2.170 -0.944", "F -1.361 -1.344 0.640", "F -2.116 -1.139 -1.727", "F -0.472 -2.860 -2.558", "F -1.659 -3.673 -0.399", "O 0.009 -0.977 3.015", "O 0.818 -1.996 -0.490", "O 1.826 -0.434 1.300", "H 1.441 2.627 1.062", "H -1.533 0.460 0.578", "H -0.065 4.205 -1.304", "H 0.939 1.192 -2.481", "H -0.692 0.856 -2.584", "H -0.353 -0.220 3.502", "H -0.658 -1.187 2.330", "H 1.478 -1.039 0.559", "H 1.404 -2.279 -1.212", "H 1.163 -0.580 2.073", "H 1.696 0.523 0.972"], "the products' complex": ["O -1.851 1.223 -1.488", "Ge -1.385 -0.471 -1.456", "O -2.078 -1.294 -2.852", "O -1.880 -1.406 -0.060", "N 0.540 -0.530 -1.583", "Ge 0.777 2.393 1.367", "F 1.174 0.856 2.182", "F 0.142 3.032 2.937", "F 1.488 1.696 -0.163", "F 2.058 3.610 1.373", "O 0.056 -1.642 1.803", "O -0.767 2.665 0.516", "O 1.426 -2.843 -0.268", "H -1.439 1.749 -0.751", "H -2.050 -0.758 -3.662", "H -1.193 -1.469 0.658", "H 0.951 0.270 -1.061", "H 0.928 -1.420 -1.179", "H -0.179 -2.041 2.655", "H 0.451 -0.772 2.012", "H -1.439 3.034 1.116", "H 0.843 -0.455 -2.562", "H 1.044 -2.533 0.585", "H 2.382 -2.895 -0.118"], "saddle 6": ["O 1.123 0.223 -2.324", "Ge 1.146 1.446 -1.048", "O 1.622 2.908 -1.931", "O 2.327 1.164 0.243", "N -0.534 1.585 -0.292", "Ge -0.989 1.535 1.419", "F 0.047 2.493 2.436", "F -0.966 -0.020 2.230", "F -2.596 2.107 1.755", "F -3.029 0.157 -0.743", "O 0.487 -2.077 -0.965", "O 1.562 -1.218 1.400", "O -2.152 -2.083 -0.445", "H 0.889 -0.661 -1.943", "H 1.563 3.710 -1.387", "H 2.131 0.321 0.722", "H -1.310 1.278 -0.889", "H -2.662 -0.779 -0.607", "H 0.939 -1.877 -0.108", "H 0.851 -2.922 -1.271", "H 2.174 -1.761 1.922", "H 0.801 -1.041 1.980", "H -2.254 -2.378 0.474", "H -1.172 -2.108 -0.629"], "intermediate 5": ["O 1.104 0.301 -2.122", "Ge 1.097 1.435 -0.710", "O 1.654 3.051 -1.187", "O 2.339 0.963 0.457", "N -0.632 1.288 -0.171", "Ge -1.287 1.098 1.510", "F 0.032 2.078 2.289", "F -0.827 -0.283 2.561", "F -2.493 2.189 2.221", "F -2.701 0.057 0.910", "O 0.400 -1.998 -1.057", "O 1.327 -1.511 1.320", "O -2.125 -1.957 -0.809", "H 1.934 0.309 -2.628", "H 1.002 3.522 -1.732", "H 2.124 0.084 0.843", "H -1.216 0.840 -0.878", "H -2.381 -1.230 -0.196", "H 0.770 -1.876 -0.116", "H 0.686 -1.177 -1.573", "H 1.810 -2.210 1.788", "H 0.593 -1.239 1.907", "H -0.638 -1.974 -0.980", "H -2.573 -1.760 -1.647"], "saddle 7": ["O -1.178 0.959 1.627", "Ge -1.142 1.643 0.002", "O -2.775 2.177 -0.421", "O -0.217 3.148 -0.154", "N -0.584 0.325 -1.235", "Ge 1.218 0.191 -1.760", "F 2.171 -1.203 -1.247", "F 0.781 -0.649 -3.302", "F 2.056 1.453 -2.668", "F 1.749 1.051 -0.204", "O 1.258 -0.190 2.150", "O -1.273 -1.944 -0.384", "O 0.407 -2.666 1.429", "H -0.322 0.542 1.900", "H -3.451 1.497 -0.266", "H 0.738 2.971 -0.105", "H -0.946 -0.859 -0.764", "H 1.686 0.249 1.386", "H 0.816 -1.821 1.741", "H 1.788 0.035 2.929", "H -2.146 -1.878 0.040", "H -1.155 0.410 -2.086", "H -0.614 -2.253 0.336", "H 1.135 -3.187 1.056"], "intermediate 6": ["O 1.227 -0.172 3.167", "Ge 0.290 -0.367 1.692", "O 0.575 -1.935 0.953", "O -1.363 0.026 2.123", "N 0.887 0.989 0.425", "Ge 2.249 0.573 -0.871", "F 2.951 -1.025 -1.121", "F 3.520 0.936 0.359", "F 2.802 1.889 -1.900", "F 0.956 0.151 -2.087", "O -1.404 1.984 -0.823", "O -2.737 -0.340 -0.189", "O -0.788 -1.847 -1.387", "H 2.161 -0.419 3.063", "H 0.081 -2.033 0.095", "H -1.973 -0.112 1.350", "H 1.242 1.770 0.995", "H 0.030 1.360 -0.076", "H -2.027 1.242 -0.642", "H -1.751 2.732 -0.314", "H -2.179 -0.986 -0.685", "H -3.658 -0.622 -0.296", "H -0.207 -1.198 -1.835", "H -0.883 -2.597 -1.995"], "saddle 8": ["O 1.229 1.941 1.746", "Ge 0.094 0.604 1.668", "O -1.520 1.103 1.184", "O 0.208 -0.123 3.272", "N 0.737 -0.639 0.330", "Ge 0.012 -2.438 0.226", "F -1.123 -2.024 1.583", "F -1.335 -3.205 -0.617", "F 1.049 -2.705 -1.226", "F 0.924 -3.567 1.220", "O 1.276 3.100 -0.683", "O -2.235 -0.322 -0.972", "O 0.583 0.800 -2.096", "H 1.282 2.425 0.874", "H -1.853 0.590 0.396", "H -0.332 -0.930 3.324", "H 0.643 -0.178 -0.610", "H -2.972 -0.938 -0.835", "H 2.156 3.390 -0.969", "H -2.509 0.233 -1.718", "H 1.754 -0.750 0.463", "H 1.180 0.507 -2.803", "H -0.304 0.791 -2.493", "H 1.056 2.335 -1.264"], "intermediate 7": ["O 0.035 -0.553 1.898", "Ge 0.652 -1.648 0.654", "O 2.394 -1.624 0.385", "O 0.317 -3.313 1.134", "N -0.242 -1.247 -0.986", "Ge 0.157 0.477 -2.004", "F 0.515 2.018 -2.866", "F -1.474 0.322 -2.773", "F 1.718 0.624 -1.053", "F 0.965 -0.517 -3.282", "O 0.882 2.036 1.488", "O -0.704 1.536 -0.590", "O -2.478 0.347 0.898", "H 0.397 0.365 1.820", "H 2.619 -0.836 -0.148", "H -0.585 -3.444 1.470", "H -0.052 -2.011 -1.647", "H 0.630 2.725 2.124", "H -0.067 1.832 0.122", "H 1.828 2.168 1.315", "H -1.256 -1.282 -0.813", "H -1.789 -0.039 1.480", "H -2.986 0.951 1.462", "H -1.477 1.112 -0.086"], "saddle 9": ["O -1.662 2.038 0.556", "Ge -0.161 2.035 -0.362", "O -0.201 3.596 -1.186", "O 1.325 1.797 0.590", "N -0.085 0.595 -1.596", "Ge -0.909 -1.232 -1.192", "F -1.269 -0.665 0.543", "F -2.518 -0.564 -1.695", "F -0.524 -1.706 -2.902", "F -1.597 -2.860 -0.817", "O -0.109 -1.202 2.963", "O 0.834 -1.794 -0.641", "O 1.896 -0.756 1.265", "H -1.869 1.123 0.830", "H 0.632 3.813 -1.637", "H 1.447 2.468 1.284", "H 0.903 0.438 -1.839", "H -0.533 0.909 -2.466", "H -0.699 -1.123 2.185", "H -0.219 -2.113 3.276", "H 1.367 -1.298 0.306", "H 0.901 -2.760 -0.571", "H 1.273 -0.951 2.023", "H 1.780 0.213 1.084"], "intermediate 8": ["O 0.620 -2.230 -0.445", "Ge -0.799 -1.601 0.413", "O -2.110 -2.501 -0.350", "O -0.819 -1.862 2.150", "N -0.975 0.267 0.040", "Ge 0.606 1.548 0.121", "F 2.001 2.695 0.128", "F 1.718 0.122 0.388", "F -0.533 2.870 -0.390", "F 0.528 0.007 3.524", "O 0.275 1.780 1.940", "O 0.935 1.263 -1.817", "O 0.662 -1.016 -2.942", "H 1.398 -1.689 -0.201", "H -2.969 -2.370 0.085", "H -0.298 -1.199 2.666", "H -1.684 0.649 0.680", "H -1.386 0.352 -0.899", "H 0.696 2.587 2.278", "H 0.444 0.786 2.841", "H 0.478 1.922 -2.368", "H 0.599 -1.631 -2.176", "H -0.189 -1.090 -3.402", "H 0.804 0.342 -2.265"]}, "run_times": ["search by a learned potential (OrbMol-v2) plus a model of solvation (24 atoms): 733 s on 32 vCPUs (AMD EPYC).", "convergence of saddles, with the descents to their ends, by B3LYP-D4 in C-PCM water, in PySCF, 11 runs (24 atoms): 485 to 902 s each on 8 vCPUs (AMD EPYC, Intel Xeon).", "relaxation of the lowest candidates by B3LYP-D4 in C-PCM water, in PySCF, 11 runs (13 to 24 atoms): 312 to 620 s each on 8 vCPUs (AMD EPYC, Intel Xeon).", "vibrations by B3LYP-D4 in C-PCM water, in PySCF, 20 runs (13 to 24 atoms): 215 to 1,307 s each on 16 vCPUs (AMD EPYC, Intel Xeon).", "def2-TZVPD single points in PySCF, in four functionals in SMD water, and in ωB97M-V also in C-PCM and a vacuum, 20 runs (24 atoms): 498 to 939 s each on 8 vCPUs (AMD EPYC, Intel Xeon).", "search by a learned potential (OrbMol-v2) plus a model of solvation, 2 runs (11 to 13 atoms): 117 to 238 s each on 16 vCPUs (AMD EPYC).", "relaxation of the lowest candidates by B3LYP-D4 in C-PCM water, in PySCF, 4 runs (2 to 11 atoms): 12 to 117 s each on 4 vCPUs (AMD EPYC, Intel Xeon).", "vibrations by B3LYP-D4 in C-PCM water, in PySCF, 4 runs (2 to 11 atoms): 7 to 147 s each on 4 vCPUs (AMD EPYC).", "search by a learned potential (OrbMol-v2) plus a model of solvation, 3 runs (2 to 10 atoms): 11 to 231 s each on 4 vCPUs (AMD EPYC).", "def2-TZVPD single points in PySCF, in four functionals in SMD water, and in ωB97M-V also in C-PCM and a vacuum, 5 runs (2 to 13 atoms): 11 to 296 s each on 4 vCPUs (AMD EPYC, Intel Xeon)."]}